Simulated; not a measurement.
{"formula": "GdNi2GeSi", "space_group": "I4mm", "property": "electric field gradients and quadrupole couplings", "method": {"name": "r²SCAN", "program": "our DFT code", "known_error": "In our tests on 74 crystals, none a known magnet or with a U, 83 quadrupole couplings lay typically 10% from the measured ones, but small ones can be far off, and in four salts with nearly degenerate d orbitals Fe's Mössbauer splittings were mostly 1.6 to 3 times too large."}, "notes": ["The gradients are for atoms at rest. Vzz is the tensor's principal value of largest size. A coupling is the size of eQVzz/h, for the isotope's tabulated quadrupole moment Q (Stone, IAEA, INDC(NDS)-0833, 2021).", "Spin–orbit coupling is left out, which can move the gradients at and beside Gd. In our tests it moved some heavy elements' by next to nothing, and Bi's in Bi₂Se₃ by over half.", "The gradient at Ni is less sure than the known error says. In our repeats of gradients over 0.3 × 10²¹ V/m² that passed our other checks, our DFT code's and VASP's sizes differed by over a quarter at 17 of 48 sites of Ni and 12 of 44 of Ir, against 4% of all others.", "The gradient at Gd is less sure than the known error says: in our tests on three metals, Gd's was 0.4 to 1.6 times the measured one.", "The gradients are those of the magnetic state, whose order, uneven filling of the orbitals or slight distortion can give a site a gradient or an asymmetry that the structure's symmetry forbids. Where it makes a site's atoms differ, the largest is given. An NQR line leaves out the hyperfine field of that order, which would split it.", "The remaining notes are on the crystal's structure and ground state.", "r²SCAN can choose the wrong magnetic order in a metal."], "caution": "Some of these results are doubtful; see the notes after them.", "structure": {"cell": {"a": 4.012, "c": 9.652}, "sites": [["Gd", "2a", 0, 0, 0], ["Ni", "4b", 0, 0.5, 0.2442], ["Ge", "2a", 0, 0, 0.3724], ["Si", "2a", 0, 0, 0.6322]], "relaxed_in": "r²SCAN", "starting_structure": "a calculated one from the Open Quantum Materials Database"}, "values": {"sites": {"Gd": {"Vzz_1e21_V_per_m2": -1.57, "asymmetry": 0.0, "Vzz_axis": "along c", "isotope": "155Gd", "quadrupole_coupling_size_MHz": 48.2, "highest_NQR_line_MHz": 24.1}, "Ni": {"Vzz_1e21_V_per_m2": -0.33, "asymmetry": 0.74, "isotope": "61Ni", "quadrupole_coupling_size_MHz": 1.29, "highest_NQR_line_MHz": 0.702}, "Ge": {"Vzz_1e21_V_per_m2": 6.24, "asymmetry": 0.0, "isotope": "73Ge", "quadrupole_coupling_size_MHz": 29.6, "highest_NQR_line_MHz": 4.93}, "Si": {"Vzz_1e21_V_per_m2": 3.32, "asymmetry": 0.0}}}, "ground_state": {"method": "r²SCAN", "program": "our DFT code", "energy_above_hull_meV_per_atom": 0, "magnetic_order": "antiferromagnetic"}, "notes_on_the_results": {"notes": ["At Ni, Ge and Si, a coarser mesh of k-points may change the gradient by up to a quarter, or by 0.04 × 10²¹ V/m² where it is small."]}, "run_times": {"this_property": ["Our DFT code, r²SCAN single point with electric field gradients, 2 runs (10 atoms, spin-polarised): 24 s (1,210 k-points) and 55 s (2,400 k-points) on 16 vCPUs (AMD EPYC)."]}}